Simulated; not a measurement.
{"formula": "CsSb", "space_group": "P2_1/c", "property": "effective masses", "method": {"name": "r²SCAN+rVV10 without spin–orbit coupling or phonons, as the bare bands' conductivity masses, averaged over each edge's carriers at 300 K", "program": "The DFT code and BoltzTraP2 26.3.1", "known_error": "In our tests against HSE06 with spin–orbit coupling, r²SCAN's mean masses were 8% off for the electrons of 12 semiconductors and 13% off for the holes of nine, which were mostly too light."}, "notes": ["A carrier's mass is the harmonic mean over directions.", "The distance to the next band is the least at one k-point, among the states within 0.1 eV of the edge.", "Spin–orbit coupling on its heavy atoms can change the masses markedly.", "The remaining notes are on the crystal's structure and ground state.", "Without spin–orbit coupling, a narrow gap in r²SCAN+rVV10 of a compound of Sb, Te, Hg or Tl can be too wide as well as too narrow."], "structure": {"cell": {"a": 15.147, "b": 7.346, "c": 14.289, "beta": 114.04}, "sites": [["Cs", "4e", 0.1082, 0.1946, 0.4765], ["Cs", "4e", 0.1607, 0.5848, 0.6816], ["Cs", "4e", 0.3462, 0.6307, 0.0397], ["Cs", "4e", 0.3756, 0.137, 0.8675], ["Sb", "4e", 0.0697, 0.6975, 0.3688], ["Sb", "4e", 0.0939, 0.0725, 0.7344], ["Sb", "4e", 0.4038, 0.1114, 0.1501], ["Sb", "4e", 0.4346, 0.6548, 0.8085]], "relaxed_in": "r²SCAN+rVV10", "starting_structure": "a measured one from the Crystallography Open Database"}, "values": {"electron_mass_mₑ": 0.6, "electron_masses_by_direction_mₑ": {"along b": 0.26, "at 2° from c": 0.95, "at 2° from the normal to the bc plane": 26}, "electron_density_of_states_mass_mₑ": 1.2, "effective_density_of_conduction_states_at_300_K_per_cm3": 3.3e+19, "conduction_bottom_at": "Γ", "distance_to_the_next_conduction_band_eV": 0.05, "hole_mass_mₑ": 0.74, "hole_masses_by_direction_mₑ": {"along b": 0.33, "at 5° from [101]": 1.5, "at 8° from [10−1]": 2.5}, "hole_density_of_states_mass_mₑ": 1.0, "effective_density_of_valence_states_at_300_K_per_cm3": 2.5e+19, "valence_top_at": "Γ", "distance_to_the_next_valence_band_eV": 0.01}, "ground_state": {"method": "r²SCAN+rVV10", "program": "dft", "energy_above_hull_meV_per_atom": 0, "magnetic_order": "none"}, "run_times": {"this_property": ["r²SCAN+rVV10 single point with band energies, 6 runs (32 atoms, 24 k-points): from 35 s (bands at 18 k-points) to 5.7 min (bands at 320 k-points) on 16 vCPUs (Intel Xeon), summing to 20 min.", "BoltzTraP2, band interpolation and Boltzmann transport (32 atoms, 11 bands, 557 irreducible k-points): 8 s on 4 vCPUs (Intel Xeon).", "Together these used 5.3 vCPU-hours."]}}